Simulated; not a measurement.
{"material": "amorphous LaYO₃ on monolayer WS₂", "family": "amorphous insulators on monolayer channels", "design": {"channel": "WS2", "host": "Y", "guest": "La", "share": 0.5, "nitrogen": 0}, "what": "one periodic stack of amorphous LaYO₃ and monolayer WS₂, with two interfaces", "formula": "La21W12Y21H8O67S24", "method": "A stack is periodic, with one perfect trigonal prismatic sheet of 12 formula units between the two faces of a film of the insulator. The film was melted and quenched alone by the learned potential PET-MAD, with every mass set to 25 u, and four hydrogens on each face, which extra anions balance (two H₂O in an oxide). Restraints kept it within 21 Å, the anions apart, and each hydrogen on an anion near its face. That potential, with D3's dispersion, laid the sheet on the film and set the stack's height. Then r²SCAN+rVV10 relaxed its atoms for up to about eight steps at Γ, and r²SCAN at one other k-point lined up the sheet and the film's middle by the potentials at their atoms. The insulator's edges are medians over 6 cells of the glass alone, which PET-MAD quenched and r²SCAN relaxed. They are from PBE0 with 1/ε∞ of exact exchange, in one snapshot of PET-MAD's zero-point and 300 K vibrations. The sheet is cut from the 2H crystal, as r²SCAN+rVV10 relaxes that. Its edges are the free sheet's in HSE06, each moved as spin–orbit coupling moves r²SCAN's. The code is our DFT code, but for the crystal, the spin–orbit shifts and the glass's ε∞, which are VASP's.", "check_against_measurements": {"summary": "This method failed its check, against 20 barriers for holes by photoemission on MoS₂ and WS₂ of one or more layers. A change of insulator was 1.31 eV off (root mean square), where 0.5 was allowed and predicting no change gives 1.28. The values were 1.0 eV off, and the worst, one each of TiO₂ and ZnO, 2.5 eV. Three changes of channel on silica were 0.95 eV off, against 0.57. Six conduction edges by internal photoemission were from 0.4 eV too low to 1.4 eV too high. These figures are from before hydrogen was tethered to the anions in the melt. The channel's gap, which the barrier for electrons subtracts, is unchecked, as are the density, the permittivity and the bonds.", "properties": {}}, "caveats": ["The barriers rest on the dipoles of the film's faces, which the potential and the assumed amount of hydrogen set, and the standard errors leave that out. The potential feels no long-range field, and nothing keeps a film unpolarised. So a stack's barriers are for the film's middle, between faces whose own can differ by 2 eV. An insulator that is grown on a sheet may meet it quite differently, and its screening of the sheet's gap isn't included.", "A stack has a gap if r²SCAN gives it over 0.3 eV at its one k-point. The others are averaged in, and the mean is unsound if they are the majority.", "By our own rule, a cell is partly crystallised if its cations' strongest Bragg peak is over half a perfect crystal's. Glassy ones have 0.15 to 0.4 of it, and some lie between.", "The hybrid's gaps of these glasses can miss those of real films by about 2 eV either way. Silica's is 9.9 eV against a measured 8.9 (Afanas'ev and Stesmans, 2000).", "The quick quench leaves defects in some films, such as molecules of water, or silicon with under four anions."], "against_photoemission": "This very pair wasn't compared. In the check's Y₂O₃ on monolayer WS₂, the barrier for holes is 1.40 eV below one group's measured value. This design may miss by another amount.", "this_stack": {"electron_barrier_ev": 3.649, "hole_barrier_ev": -0.354, "r2scan_gap_at_one_k_point_ev": 0.693}, "mean_of_all_stacks": {"electron_barrier_ev": 3.255, "hole_barrier_ev": 0.04, "percent_with_a_gap": 100.0}, "partly_crystallised": false, "strongest_bragg_peak_of_the_cations": 0.366, "closest_pair_across_without_hydrogen": {"atoms": "S–O", "angstrom": 2.67}, "hydrogens_on_no_anion": 0, "quench_ps": 15.3, "structure_from_learned_potential": {"lattice_angstrom": [[10.97, 0.0, 0.0], [-5.485, 9.5, 0.0], [0.0, 0.0, 25.119]], "sites_fractional": [["W", 0.1672, 0.6535, 0.0677], ["S", 0.8314, 0.3189, 0.0051], ["S", 0.8351, 0.321, 0.1297], ["W", 0.3337, 0.9874, 0.0688], ["S", 0.0008, 0.654, 0.0057], ["S", 0.002, 0.6524, 0.1308], ["W", 0.1671, 0.1528, 0.0681], ["S", 0.8344, 0.8181, 0.0092], ["S", 0.8353, 0.8204, 0.1322], ["W", 0.3332, 0.4865, 0.0679], ["S", 0.9991, 0.151, 0.0057], ["S", 0.0016, 0.1558, 0.1304], ["W", 0.4991, 0.8188, 0.0689], ["S", 0.1676, 0.4873, 0.0047], ["S", 0.1643, 0.4846, 0.1284], ["W", 0.5002, 0.32, 0.0688], ["S", 0.1671, 0.9863, 0.006], ["S", 0.1681, 0.9884, 0.1311], ["W", 0.6667, 0.6524, 0.0702], ["S", 0.3342, 0.3201, 0.006], ["S", 0.3318, 0.3199, 0.1303], ["W", 0.8351, 0.9865, 0.0693], ["S", 0.5019, 0.6538, 0.0065], ["S", 0.498, 0.6522, 0.1312], ["W", 0.6667, 0.154, 0.0681], ["S", 0.3353, 0.8223, 0.0069], ["S", 0.3326, 0.8193, 0.1309], ["W", 0.834, 0.487, 0.0682], ["S", 0.4998, 0.1538, 0.0064], ["S", 0.5004, 0.1536, 0.1305], ["W", 0.0026, 0.8201, 0.0694], ["S", 0.6665, 0.4873, 0.0074], ["S", 0.6675, 0.4854, 0.1315], ["W", 0.9991, 0.3194, 0.0668], ["S", 0.6669, 0.9853, 0.0074], ["S", 0.6677, 0.9863, 0.1296], ["O", 0.9996, 0.3972, 0.4222], ["O", 0.4455, 0.1818, 0.5005], ["O", 0.1227, 0.8065, 0.8357], ["O", 0.9162, 0.6927, 0.7025], ["La", 0.7543, 0.3452, 0.2915], ["La", 0.0753, 0.1, 0.684], ["O", 0.8834, 0.9858, 0.3484], ["La", 0.0369, 0.6902, 0.5653], ["O", 0.1649, 0.2835, 0.3626], ["O", 0.3179, 0.6662, 0.4621], ["La", 0.8957, 0.3207, 0.7647], ["Y", 0.3937, 0.9486, 0.8491], ["O", 0.0716, 0.3152, 0.71], ["O", 0.8575, 0.3586, 0.618], ["Y", 0.3134, 0.0472, 0.5909], ["O", 0.4499, 0.4552, 0.2505], ["Y", 0.6754, 0.67, 0.5759], ["Y", 0.0796, 0.4133, 0.6289], ["La", 0.5775, 0.5678, 0.3715], ["O", 0.6861, 0.3746, 0.763], ["O", 0.5171, 0.9519, 0.4231], ["O", 0.7723, 0.3836, 0.4776], ["O", 0.6544, 0.7499, 0.3004], ["La", 0.1492, 0.7903, 0.7257], ["O", 0.5594, 0.885, 0.8409], ["O", 0.5045, 0.4608, 0.5523], ["Y", 0.0379, 0.0664, 0.5475], ["O", 0.3993, 0.4676, 0.4357], ["Y", 0.4109, 0.3844, 0.6354], ["O", 0.6451, 0.7769, 0.4184], ["La", 0.8936, 0.8778, 0.4367], ["O", 0.5872, 0.1322, 0.8829], ["Y", 0.2665, 0.2455, 0.8084], ["La", 0.7566, 0.0784, 0.8844], ["O", 0.1425, 0.875, 0.283], ["Y", 0.3655, 0.7458, 0.6111], ["O", 0.2898, 0.7231, 0.8909], ["O", 0.397, 0.9364, 0.7641], ["O", 0.7165, 0.1511, 0.3502], ["O", 0.1137, 0.0104, 0.4736], ["La", 0.2997, 0.5255, 0.7383], ["O", 0.5272, 0.2579, 0.6297], ["O", 0.6832, 0.128, 0.5435], ["O", 0.7553, 0.8523, 0.8971], ["O", 0.1551, 0.2846, 0.5007], ["O", 0.8105, 0.8673, 0.5281], ["Y", 0.5702, 0.6798, 0.8378], ["Y", 0.6422, 0.3397, 0.8469], ["Y", 0.9361, 0.2039, 0.3737], ["O", 0.6256, 0.5758, 0.6582], ["O", 0.264, 0.0016, 0.6768], ["O", 0.2958, 0.8539, 0.5522], ["La", 0.9318, 0.2981, 0.5086], ["O", 0.24, 0.5596, 0.2346], ["Y", 0.6304, 0.3359, 0.5467], ["O", 0.8479, 0.6991, 0.3756], ["O", 0.3564, 0.4751, 0.8193], ["Y", 0.911, 0.5459, 0.4148], ["O", 0.3507, 0.0673, 0.3872], ["O", 0.0773, 0.9123, 0.5886], ["La", 0.7661, 0.4626, 0.671], ["O", 0.9599, 0.1783, 0.5995], ["La", 0.619, 0.9088, 0.4957], ["Y", 0.2277, 0.519, 0.3976], ["La", 0.6186, 0.9477, 0.745], ["O", 0.5349, 0.7035, 0.7499], ["O", 0.8249, 0.1087, 0.8009], ["O", 0.4148, 0.1777, 0.8198], ["O", 0.3182, 0.5214, 0.6394], ["La", 0.5918, 0.1916, 0.4236], ["O", 0.4887, 0.2065, 0.2692], ["O", 0.8734, 0.3968, 0.8545], ["Y", 0.4592, 0.6846, 0.2574], ["O", 0.0993, 0.1482, 0.8755], ["O", 0.504, 0.7179, 0.555], ["O", 0.3326, 0.3009, 0.7207], ["La", 0.114, 0.6437, 0.2814], ["O", 0.5263, 0.922, 0.6524], ["Y", 0.74, 0.1109, 0.6268], ["O", 0.1538, 0.651, 0.6549], ["Y", 0.3558, 0.9992, 0.3085], ["O", 0.0974, 0.0394, 0.771], ["O", 0.7054, 0.1791, 0.7064], ["O", 0.775, 0.7528, 0.8004], ["O", 0.0156, 0.7069, 0.4737], ["La", 0.4664, 0.1605, 0.7235], ["La", 0.8975, 0.8066, 0.2945], ["La", 0.2775, 0.2164, 0.439], ["O", 0.4438, 0.8577, 0.2976], ["O", 0.8124, 0.9519, 0.6847], ["La", 0.1942, 0.3567, 0.2744], ["O", 0.6691, 0.1336, 0.2302], ["O", 0.7924, 0.5571, 0.5785], ["O", 0.6158, 0.5142, 0.8815], ["Y", 0.3337, 0.5107, 0.5168], ["O", 0.8837, 0.5842, 0.2729], ["O", 0.6809, 0.4014, 0.3702], ["O", 0.1408, 0.6665, 0.3745], ["Y", 0.7486, 0.7439, 0.7155], ["La", 0.2614, 0.8398, 0.449], ["La", 0.9744, 0.9032, 0.8413], ["O", 0.1343, 0.513, 0.551], ["O", 0.365, 0.5579, 0.3283], ["O", 0.1165, 0.5638, 0.777], ["Y", 0.0786, 0.5986, 0.8561], ["O", 0.852, 0.092, 0.4529], ["Y", 0.6339, 0.915, 0.3548], ["O", 0.228, 0.1939, 0.6044], ["O", 0.9952, 0.3757, 0.3014], ["H", 0.4825, 0.4393, 0.2171], ["H", 0.4609, 0.2771, 0.265], ["H", 0.5855, 0.1291, 0.2148], ["H", 0.7165, 0.1197, 0.2003], ["H", 0.6167, 0.5185, 0.9199], ["H", 0.7616, 0.8238, 0.9328], ["H", 0.3411, 0.7049, 0.9176], ["H", 0.1237, 0.1829, 0.9114]]}, "structure_after_r2scan": {"lattice_angstrom": [[10.97, 0.0, 0.0], [-5.485, 9.5, 0.0], [0.0, 0.0, 25.119]], "sites_fractional": [["W", 0.1608, 0.5982, 0.0723], ["S", 0.8259, 0.2659, 0.0086], ["S", 0.8304, 0.2679, 0.1329], ["W", 0.3273, 0.9325, 0.0722], ["S", 0.9952, 0.6002, 0.0094], ["S", 0.9948, 0.5984, 0.135], ["W", 0.16, 0.0986, 0.0718], ["S", 0.8271, 0.7641, 0.011], ["S", 0.8283, 0.7661, 0.1357], ["W", 0.3257, 0.4317, 0.0723], ["S", 0.9923, 0.0961, 0.0089], ["S", 0.9943, 0.1006, 0.1343], ["W", 0.4926, 0.7657, 0.0733], ["S", 0.162, 0.4336, 0.0084], ["S", 0.1581, 0.4297, 0.1342], ["W", 0.4934, 0.2655, 0.0724], ["S", 0.1605, 0.9317, 0.0095], ["S", 0.1611, 0.9333, 0.135], ["W", 0.6605, 0.5989, 0.0733], ["S", 0.3271, 0.2656, 0.0096], ["S", 0.3257, 0.2647, 0.1349], ["W", 0.8273, 0.9319, 0.0725], ["S", 0.4941, 0.5999, 0.0106], ["S", 0.4919, 0.5981, 0.1354], ["W", 0.6595, 0.0999, 0.0722], ["S", 0.3284, 0.7657, 0.0106], ["S", 0.3252, 0.7655, 0.1354], ["W", 0.828, 0.4336, 0.0716], ["S", 0.4927, 0.099, 0.0096], ["S", 0.4934, 0.0989, 0.1349], ["W", 0.995, 0.7657, 0.0728], ["S", 0.6598, 0.4329, 0.01], ["S", 0.6611, 0.4313, 0.1353], ["W", 0.9946, 0.2657, 0.0702], ["S", 0.6591, 0.9317, 0.0108], ["S", 0.661, 0.9335, 0.1348], ["O", 0.0075, 0.4194, 0.4198], ["O", 0.4507, 0.2022, 0.4996], ["O", 0.119, 0.8352, 0.8312], ["O", 0.9151, 0.713, 0.7001], ["La", 0.7597, 0.3532, 0.2906], ["La", 0.0741, 0.1183, 0.68], ["O", 0.8933, 0.004, 0.3453], ["La", 0.0345, 0.7079, 0.5642], ["O", 0.1772, 0.3065, 0.3622], ["O", 0.3274, 0.6938, 0.4632], ["La", 0.8926, 0.332, 0.7658], ["Y", 0.3815, 0.9738, 0.8462], ["O", 0.0691, 0.3355, 0.7087], ["O", 0.8544, 0.3772, 0.6108], ["Y", 0.314, 0.0683, 0.5887], ["O", 0.4627, 0.4655, 0.2578], ["Y", 0.6775, 0.6923, 0.5756], ["Y", 0.0777, 0.4309, 0.6268], ["La", 0.5827, 0.5821, 0.3686], ["O", 0.691, 0.391, 0.7632], ["O", 0.5169, 0.9665, 0.414], ["O", 0.7784, 0.4075, 0.4761], ["O", 0.6625, 0.7644, 0.2966], ["La", 0.1484, 0.8119, 0.7229], ["O", 0.5399, 0.8877, 0.8452], ["O", 0.5071, 0.4824, 0.5512], ["Y", 0.039, 0.0866, 0.545], ["O", 0.4055, 0.4935, 0.4337], ["Y", 0.4125, 0.4052, 0.6336], ["O", 0.6511, 0.7947, 0.4139], ["La", 0.8985, 0.8917, 0.4359], ["O", 0.5786, 0.1497, 0.8849], ["Y", 0.2689, 0.2686, 0.8054], ["La", 0.7322, 0.0734, 0.8859], ["O", 0.1522, 0.8874, 0.28], ["Y", 0.3648, 0.7663, 0.6093], ["O", 0.2707, 0.7588, 0.8958], ["O", 0.3964, 0.9572, 0.7627], ["O", 0.7313, 0.1717, 0.3485], ["O", 0.1202, 0.0304, 0.4728], ["La", 0.2955, 0.5457, 0.7354], ["O", 0.5286, 0.2776, 0.6278], ["O", 0.6827, 0.1419, 0.5384], ["O", 0.7504, 0.8598, 0.9014], ["O", 0.158, 0.3057, 0.4989], ["O", 0.8104, 0.8831, 0.5249], ["Y", 0.5654, 0.693, 0.8355], ["Y", 0.6428, 0.3589, 0.8466], ["Y", 0.9472, 0.2224, 0.3737], ["O", 0.6263, 0.5924, 0.6575], ["O", 0.2637, 0.0246, 0.6752], ["O", 0.2954, 0.8747, 0.5511], ["La", 0.9332, 0.317, 0.5069], ["O", 0.251, 0.5726, 0.2254], ["Y", 0.6366, 0.3583, 0.5457], ["O", 0.8496, 0.7111, 0.3737], ["O", 0.3535, 0.4967, 0.8189], ["Y", 0.9161, 0.5642, 0.4132], ["O", 0.3567, 0.0928, 0.3874], ["O", 0.077, 0.9333, 0.5871], ["La", 0.7698, 0.4822, 0.6694], ["O", 0.9586, 0.196, 0.5981], ["La", 0.6155, 0.9189, 0.4908], ["Y", 0.2366, 0.5459, 0.3985], ["La", 0.6141, 0.9637, 0.7421], ["O", 0.5337, 0.7219, 0.7486], ["O", 0.8126, 0.1149, 0.8043], ["O", 0.4158, 0.199, 0.8177], ["O", 0.3166, 0.54, 0.6371], ["La", 0.6009, 0.2083, 0.4234], ["O", 0.4958, 0.1964, 0.2669], ["O", 0.8726, 0.4217, 0.8553], ["Y", 0.4667, 0.6998, 0.2552], ["O", 0.1113, 0.171, 0.8762], ["O", 0.5061, 0.7392, 0.5554], ["O", 0.3349, 0.3247, 0.7191], ["La", 0.1213, 0.6517, 0.2803], ["O", 0.5233, 0.9452, 0.6509], ["Y", 0.7377, 0.1296, 0.6232], ["O", 0.1522, 0.6675, 0.6537], ["Y", 0.3592, 0.001, 0.3129], ["O", 0.096, 0.0679, 0.7686], ["O", 0.712, 0.1997, 0.7042], ["O", 0.7715, 0.7659, 0.7999], ["O", 0.0171, 0.7287, 0.4713], ["La", 0.4681, 0.181, 0.7208], ["La", 0.9069, 0.8211, 0.2943], ["La", 0.2878, 0.24, 0.4397], ["O", 0.4673, 0.8849, 0.2881], ["O", 0.8071, 0.9654, 0.6829], ["La", 0.2052, 0.3711, 0.2764], ["O", 0.6911, 0.1343, 0.2304], ["O", 0.7927, 0.5797, 0.577], ["O", 0.6139, 0.5319, 0.8833], ["Y", 0.3356, 0.5315, 0.5164], ["O", 0.8927, 0.5957, 0.2701], ["O", 0.6869, 0.4155, 0.3672], ["O", 0.1538, 0.6951, 0.3725], ["Y", 0.7461, 0.7594, 0.7146], ["La", 0.2641, 0.8666, 0.4507], ["La", 0.9713, 0.9323, 0.8368], ["O", 0.1353, 0.5324, 0.5493], ["O", 0.3585, 0.5844, 0.3246], ["O", 0.1134, 0.585, 0.7751], ["Y", 0.0711, 0.6245, 0.8518], ["O", 0.8542, 0.1078, 0.4499], ["Y", 0.6484, 0.9352, 0.351], ["O", 0.2287, 0.2156, 0.6019], ["O", 0.0063, 0.3929, 0.2992], ["H", 0.5242, 0.461, 0.2314], ["H", 0.4638, 0.2635, 0.2627], ["H", 0.5905, 0.0873, 0.2379], ["H", 0.7086, 0.0615, 0.218], ["H", 0.5837, 0.5173, 0.9198], ["H", 0.7567, 0.7966, 0.9264], ["H", 0.348, 0.743, 0.9022], ["H", 0.1365, 0.2211, 0.9094]]}, "definitions": "The barrier for holes is the channel's valence edge less the insulator's, and that for electrons is the insulator's conduction edge less the channel's. By our own rule, the glass's valence edge passes over one filled level for every 20 anions, which in oxides usually puts it 0.2 to 0.7 eV under the highest, and with nitrogen can put it further. Its conduction edge passes over up to as many empty levels that are spread over fewer than ten atoms.", "run_times": ["r²SCAN and HSE06 on the channel in our DFT code, 2 runs (3 to 12 atoms): 22 to 28 s each on 16 vCPUs (AMD EPYC, Intel Xeon).", "melt, quench and vibrations of the glass with PET-MAD, 6 runs (95 atoms): 1,310 to 1,797 s each on 4 vCPUs (AMD EPYC).", "r²SCAN relaxation of the glass in our DFT code, 6 runs (95 atoms): 314 to 618 s each on 16 vCPUs (AMD EPYC, Intel Xeon).", "levels of the glass in our DFT code, once with HSE06 and twice with dielectric-dependent PBE0, 6 runs (95 atoms): 247 to 301 s each on 16 vCPUs (AMD EPYC).", "melt and quench of the film with PET-MAD, 16 runs (117 atoms): 1,186 to 2,096 s each on 4 vCPUs (AMD EPYC).", "relaxation of the sheet on the film with PET-MAD and D3, 16 runs (153 atoms): 379 to 645 s each on 4 vCPUs (AMD EPYC).", "r²SCAN+rVV10 relaxation of the stack in our DFT code, 16 runs (153 atoms): 76 to 275 s each on 16 vCPUs (AMD EPYC, Intel Xeon)."]}